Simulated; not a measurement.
{"formula": "BaTi5O11", "space_group": "P2_1/c", "property": "point defect", "of": {"defect": "N on O's site", "site": ["O", "4e", 0.4799, 0.2412, 0.2428]}, "method": {"name": "HSE06 supercell at one k-point, with the atoms relaxed from where r²SCAN left them after a search in PBEsol, and corrected for its size, with r²SCAN's changes of energy in a larger supercell of 272 atoms", "program": "VASP 6.6.1, with our DFT code for the band gap and the permittivities, and pydefect 0.10.1 for the correction", "known_error": "Only two deep acceptors' levels were checked, which were 0.06 and 0.13 eV deeper than measured; those tests had no larger supercell and no relaxation in the hybrid."}, "notes": ["In such a compound of Ti, HSE06's gap may be too wide as well as too narrow, and the levels' depths err with it.", "The remaining notes are on the crystal's structure and ground state.", "In a wide-gap oxide of Ti, V, Nb, Ta, Mo or W, the gap in r²SCAN is typically 0 to 15% below the measured edge of absorption, by our tests."], "caution": "Some of these results are doubtful; see the notes after them.", "structure": {"cell": {"a": 7.545, "b": 14.091, "c": 9.939, "beta": 130.28}, "sites": [["Ba", "4e", 0.0344, 0.0823, 0.2346], ["Ti", "4e", 0.0239, 0.661, 0.6559], ["Ti", "4e", 0.2395, 0.1758, 0.6894], ["Ti", "4e", 0.295, 0.6611, 0.0512], ["Ti", "4e", 0.4764, 0.5095, 0.7314], ["Ti", "4e", 0.4906, 0.1743, 0.07], ["O", "4e", 0.0195, 0.6037, 0.84], ["O", "4e", 0.0123, 0.7477, 0.0063], ["O", "4e", 0.2114, 0.5716, 0.6713], ["O", "4e", 0.2346, 0.2394, 0.8709], ["O", "4e", 0.2474, 0.0871, 0.0254], ["O", "4e", 0.2666, 0.7412, 0.8749], ["O", "4e", 0.2809, 0.0833, 0.5835], ["O", "4e", 0.2991, 0.5909, 0.2281], ["O", "4e", 0.4799, 0.2412, 0.2428], ["O", "4e", 0.4988, 0.0979, 0.9119], ["O", "4e", 0.5063, 0.5745, 0.1065]], "relaxed_in": "r²SCAN", "starting_structure": "a measured one from the Crystallography Open Database"}, "values": {"host_band_gap_eV": 4.37, "stable_charges": [3, 1, -1], "further_charges_may_be_stable": true, "transition_levels": [{"charges": "+3/+1", "above_valence_band_eV": 2.14, "below_conduction_band_eV": 2.23}, {"charges": "+1/-1", "above_valence_band_eV": 2.25, "below_conduction_band_eV": 2.12}]}, "ground_state": {"method": "r²SCAN", "program": "our DFT code", "energy_above_hull_meV_per_atom": 1, "magnetic_order": "none"}, "notes_on_the_results": {"notes": ["Charges from +3 to −1 were calculated, in a supercell of 136 atoms whose images lie 9.9 Å apart. There, at one mean-value k-point, away from Γ, VASP relaxed 108 defect structures with PBEsol, and then, with r²SCAN, the best at each charge that the defect held. A relaxation stops, often at its first step in the second functional, once it is predicted to gain under 4 meV more in the first or 8 meV in the second, and that gain is counted. One that runs out of steps may have up to 50 meV left. The size correction (after Kumagai and Oba) uses a static permittivity of 41 to 60 by axis. Each of three sites of O had its own search through the charges. The numbers here are for the site O9, on which the defect costs least in r²SCAN, to within 0.05 eV, at a charge of +1. Of the eleven sites that O has, only three were calculated.", "VASP then relaxed the perfect cell and six of the defect's structures in HSE06, on the same lattice. The perfect cell's atoms moved by up to 0.05 Å, which gained 0.20 eV, and the defect's structures were given the same moves beforehand. The valence-band top is the perfect cell's highest level, moved by r²SCAN's step from its k-point to the true top. The gap of 4.37 eV is HSE06's by our DFT code on r²SCAN's structure, plus the 0.08 eV by which relaxing widened it at the cell's k-point.", "With r²SCAN, VASP also relaxed the states that are stable or nearly so in a larger supercell, of 272 atoms whose images lie 15.3 Å apart, and corrected them likewise. That changed their energies by −0.01 eV at +3, −0.01 eV at +2, −0.02 eV at +1, 0.00 eV at 0 and +0.01 eV at −1. HSE06 wasn't run in that cell, and its energies at those charges are given the same changes.", "As the Fermi level rises through the gap, the defect's charge goes from +3 to +1, then −1. (+3/+1) lies 2.14 eV above the valence-band top and 2.23 eV below the conduction-band bottom. It takes more than one electron at once, but there the charge +2 lies 0.04 eV higher, so near that a negative U isn't shown. (+1/−1) lies 2.25 eV above the valence-band top and 2.12 eV below the conduction-band bottom. It takes more than one electron at once (negative U), and there the charge 0 lies 0.27 eV higher.", "Counting from the valence-band top, the study from r²SCAN's energies, in HSE06's gap of 4.29 eV on r²SCAN's structure, has (+3/+2) at 1.89 eV; (+2/+1) at 1.95 eV; (+1/−1) at 2.06 eV.", "At a charge of −1, it has 3 Ti at 1.87 to 1.91 Å, where O had 3 Ti at 1.92 to 2.01 Å. At a charge of +1, it has 1 O at 1.44 Å and 3 Ti at 2.01 to 2.13 Å, where O had 3 Ti at 1.92 to 2.01 Å, and lies 0.5 Å off the site, and one O atom has moved 0.9 Å towards the defect's site. At a charge of +3, it has 2 O at 1.40 to 1.44 Å, where O had 3 Ti at 1.92 to 2.01 Å (of which 3 Ti are now 2.25 to 2.41 Å away), and lies 1.1 Å off the site.", "The defect's own relaxation in HSE06 gained 0.05 eV at +3, 0.04 eV at +2, 0.03 eV at +1, 0.02 eV at 0 and 0.01 eV at −1.", "The following capture's numbers are only for information, and aren't settled, since one of its two states isn't counted as stable. At a charge of 0 the defect can capture an electron from the conduction-band bottom, which frees 2.39 eV. The atoms then move, by 2.2 amu^½ Å in mass-weighted distance, and give 1.30 eV to phonons, so the emission peaks at 1.09 eV. Of that relaxation, 0.29 eV is the correction for the cell's size, mostly for the ions' polarisation beyond it. The motion and its forces are only those within the cell. By the forces that set off that motion, the phonons' mean energy is 64 meV, and so the Huang–Rhys factor is 20. That makes the band 0.68 eV wide at half its height in the cold, and 0.74 eV at 300 K. The two states' parabolas cross 0.23 eV up, which is the classical barrier to capture without light. Any error in HSE06's gap passes into these energies. This capture is at the level (0/−1), 1.98 eV above the valence-band top and 2.39 eV below the conduction-band bottom. That isn't among the levels above, since the state at a charge of 0 misses being stable by 0.27 eV where it comes nearest. In that state, with one unpaired electron and 69% of the atoms' spin on one N, it has 3 Ti at 2.00 to 2.05 Å, where O had 3 Ti at 1.92 to 2.01 Å.", "The levels on the other sites are only for information, and are from r²SCAN's energies in the first supercell, counted from HSE06's valence-band top. On O8 it costs 0.09 eV less in mid-gap, and has (+3/−1) at 1.88 eV. On O3 it costs 0.16 eV more in mid-gap, and has (+3/+2) at 1.75 eV; (+2/−1) at 2.07 eV.", "No charge more positive than +3 was calculated, though it may reach one, so a level may be missing. Only the nearest neighbours are listed, so longer bonds may be left out. An element's sites are numbered in the order in which the structure lists them."]}, "run_times": {"this_property": ["Our DFT code, r²SCAN single point (68 atoms, 12 k-points): 27 s on 4 vCPUs (Intel Xeon 6975P-C).", "Our DFT code, HSE06 single point with band energies (68 atoms, 8 k-points, bands at 4 k-points): 9.8 min on 32 vCPUs (Intel Xeon).", "Our DFT code, r²SCAN single point with band energies (68 atoms, 24 k-points, bands at 4 k-points): 56 s on 4 vCPUs (AMD EPYC 9R45).", "Our DFT code, r²SCAN DFPT Γ-point phonons, permittivity and Born charges with their ground state (68 atoms, 12 k-points, further k-points of its own for the field's response): 8.8 min on 16 vCPUs (AMD EPYC).", "pydefect, finite-size charge corrections, 139 runs: 2 to 11 s each on 4 vCPUs, summing to 7.7 min.", "Its runs, timed or not, include those on the perfect crystal, and the semilocal search for the defect's structures."]}}